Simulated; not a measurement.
{"formula": "ZrTiSnO6", "space_group": "P4_2nm", "property": "infrared spectrum", "method": {"name": "r²SCAN, from the harmonic vibrations at Γ and the Born charges", "program": "dft", "known_error": "In our tests of r²SCAN on 200 measured infrared and Raman lines of 41 crystals, half of the frequencies were within 1.6% and nine in ten within 7%, soft ones worst, but no intensity was compared with a measurement."}, "notes": ["By symmetry, the optical modes are 3B1 + 9B2, seen in Raman spectra alone; 8A1 + 14E, seen in both Raman and infrared spectra; and 3A2, seen in neither.", "Only a few kinds of bond are examined in naming a mode's motion, so it may also stretch others.", "The lines are at their harmonic, transverse frequencies. Stability away from Γ wasn't calculated. Intensities are areas, averaged over directions and for a mole of the formula as it's written. A relative one has the largest as 100, and is null where symmetry forbids the line. Brackets give the direction of the field that is absorbed. Only the main shares of the kinetic energy are given.", "The values leave out spin–orbit coupling.", "The remaining notes are on the crystal's structure and ground state.", "The gap in r²SCAN is typically 20 to 30% too narrow, by our tests."], "caution": "Some of these results are doubtful; see the notes after them.", "values": {"infrared_active_lines": 22, "strongest_line_cm-1": 195, "its_intensity_km_per_mol": 3068, "total_intensity_km_per_mol": 13790, "highest_polar_longitudinal_frequency_cm-1": 761, "lines": [{"frequency_cm-1": 74, "symmetry": "E (⊥ c)", "relative_intensity": 4, "raman_active": true, "kinetic_energy": "Zr 73%, Ti 21%"}, {"frequency_cm-1": 108, "symmetry": "E (⊥ c)", "relative_intensity": 0, "raman_active": true, "kinetic_energy": "Sn 70%, Ti 23%"}, {"frequency_cm-1": 129, "symmetry": "B1", "relative_intensity": null, "raman_active": true, "kinetic_energy": "O 100%"}, {"frequency_cm-1": 140, "symmetry": "B2", "relative_intensity": null, "raman_active": true, "kinetic_energy": "Sn 43%, Zr 36%"}, {"frequency_cm-1": 195, "symmetry": "E (⊥ c)", "relative_intensity": 100, "raman_active": true, "kinetic_energy": "O 56%, Zr 37%"}, {"frequency_cm-1": 201, "symmetry": "A2", "relative_intensity": null, "raman_active": false, "kinetic_energy": "O 100%"}, {"frequency_cm-1": 224, "symmetry": "E (⊥ c)", "relative_intensity": 39, "raman_active": true, "kinetic_energy": "Sn 47%, O 33%, Zr 18%"}, {"frequency_cm-1": 225, "symmetry": "A2", "relative_intensity": null, "raman_active": false, "kinetic_energy": "O 100%"}, {"frequency_cm-1": 256, "symmetry": "B2", "relative_intensity": null, "raman_active": true, "kinetic_energy": "Sn 43%, Zr 39%"}, {"frequency_cm-1": 259, "symmetry": "E (⊥ c)", "relative_intensity": 37, "raman_active": true, "kinetic_energy": "O 57%, Ti 36%"}, {"frequency_cm-1": 266, "symmetry": "A1 (∥ c)", "relative_intensity": 62, "raman_active": true, "kinetic_energy": "Zr 54%, O 20%, Sn 18%"}, {"frequency_cm-1": 274, "symmetry": "E (⊥ c)", "relative_intensity": 0, "raman_active": true, "kinetic_energy": "O 56%, Ti 28%"}, {"frequency_cm-1": 286, "symmetry": "E (⊥ c)", "relative_intensity": 2, "raman_active": true, "kinetic_energy": "O 76%"}, {"frequency_cm-1": 313, "symmetry": "A1 (∥ c)", "relative_intensity": 97, "raman_active": true, "kinetic_energy": "O 53%, Sn 35%", "motion": "stretches Ti–O"}, {"frequency_cm-1": 325, "symmetry": "B2", "relative_intensity": null, "raman_active": true, "kinetic_energy": "Ti 58%, O 29%"}, {"frequency_cm-1": 327, "symmetry": "B1", "relative_intensity": null, "raman_active": true, "kinetic_energy": "O 100%"}, {"frequency_cm-1": 328, "symmetry": "E (⊥ c)", "relative_intensity": 3, "raman_active": true, "kinetic_energy": "Ti 45%, Sn 22%, Zr 20%"}, {"frequency_cm-1": 355, "symmetry": "A1 (∥ c)", "relative_intensity": 0, "raman_active": true, "kinetic_energy": "Ti 68%, Zr 16%"}, {"frequency_cm-1": 371, "symmetry": "B1", "relative_intensity": null, "raman_active": true, "kinetic_energy": "O 100%"}, {"frequency_cm-1": 381, "symmetry": "E (⊥ c)", "relative_intensity": 5, "raman_active": true, "kinetic_energy": "O 97%"}, {"frequency_cm-1": 404, "symmetry": "A2", "relative_intensity": null, "raman_active": false, "kinetic_energy": "O 100%"}, {"frequency_cm-1": 425, "symmetry": "E (⊥ c)", "relative_intensity": 9, "raman_active": true, "kinetic_energy": "O 95%"}, {"frequency_cm-1": 457, "symmetry": "E (⊥ c)", "relative_intensity": 0, "raman_active": true, "kinetic_energy": "O 99%", "motion": "stretches Sn–O"}, {"frequency_cm-1": 462, "symmetry": "B2", "relative_intensity": null, "raman_active": true, "kinetic_energy": "O 94%"}, {"frequency_cm-1": 474, "symmetry": "E (⊥ c)", "relative_intensity": 45, "raman_active": true, "kinetic_energy": "O 92%"}, {"frequency_cm-1": 502, "symmetry": "A1 (∥ c)", "relative_intensity": 0, "raman_active": true, "kinetic_energy": "O 98%"}, {"frequency_cm-1": 503, "symmetry": "E (⊥ c)", "relative_intensity": 18, "raman_active": true, "kinetic_energy": "O 95%", "motion": "stretches Sn–O"}, {"frequency_cm-1": 538, "symmetry": "A1 (∥ c)", "relative_intensity": 1, "raman_active": true, "kinetic_energy": "O 98%", "motion": "stretches Sn–O and Ti–O"}, {"frequency_cm-1": 540, "symmetry": "B2", "relative_intensity": null, "raman_active": true, "kinetic_energy": "O 98%", "motion": "stretches Ti–O and Sn–O"}, {"frequency_cm-1": 564, "symmetry": "E (⊥ c)", "relative_intensity": 27, "raman_active": true, "kinetic_energy": "O 95%", "motion": "stretches Sn–O"}, {"frequency_cm-1": 598, "symmetry": "A1 (∥ c)", "relative_intensity": 0, "raman_active": true, "kinetic_energy": "O 100%"}, {"frequency_cm-1": 607, "symmetry": "B2", "relative_intensity": null, "raman_active": true, "kinetic_energy": "O 96%"}, {"frequency_cm-1": 673, "symmetry": "B2", "relative_intensity": null, "raman_active": true, "kinetic_energy": "O 85%", "motion": "stretches Sn–O"}, {"frequency_cm-1": 701, "symmetry": "B2", "relative_intensity": null, "raman_active": true, "kinetic_energy": "O 77%, Ti 19%", "motion": "stretches Ti–O"}, {"frequency_cm-1": 702, "symmetry": "A1 (∥ c)", "relative_intensity": 0, "raman_active": true, "kinetic_energy": "O 100%", "motion": "stretches Sn–O"}, {"frequency_cm-1": 736, "symmetry": "A1 (∥ c)", "relative_intensity": 0, "raman_active": true, "kinetic_energy": "O 100%"}, {"frequency_cm-1": 780, "symmetry": "B2", "relative_intensity": null, "raman_active": true, "kinetic_energy": "O 100%"}]}, "structure": {"cell": {"a": 4.747, "c": 9.418}, "sites": [["Zr", "2a", 0, 0, 0], ["Ti", "2a", 0, 0, 0.3313], ["Sn", "2a", 0, 0, 0.6669], ["O", "4c", 0.1888, 0.1888, 0.4948], ["O", "4c", 0.1922, 0.1922, 0.1763], ["O", "4c", 0.2048, 0.2048, 0.8312]], "relaxed_in": "r²SCAN", "starting_structure": "a calculated one from the Alexandria database"}, "ground_state": {"method": "r²SCAN", "program": "dft", "energy_above_hull_meV_per_atom": 62, "magnetic_order": "none"}, "notes_on_the_results": {"notes": ["The second strongest line, at 313 cm⁻¹, is 97% as strong as the strongest, so a small error could make them change places.", "The Born charges, as means over directions and each element's atoms, are 5.86 for Zr, 6.02 for Ti, 4.68 for Sn and −2.76 for O. A line's dipole needn't follow from the mean Born charges, since their principal values run from −4.52 to −1.32 for O."]}, "run_times": {"this_property": ["r²SCAN DFPT Γ-point phonons, permittivity and Born charges with their ground state (18 atoms, 64 k-points, further k-points of its own for the field's response): 75 s on 16 vCPUs (Intel Xeon)."]}}